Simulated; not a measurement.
{"series": "Guests making the same hops into vacancies of amorphous Ni₅₀Ta₅₀, in which only the guest changes", "guest": "Ir", "host": "amorphous Ni₅₀Ta₅₀", "what": "One Ir atom on a site of Ni or Ta, hopping into a vacancy of that site's element beside it. A real glass needn't diffuse by vacancies, which can close up, above all when it's warm.", "method": "Plane-wave PAW DFT in our DFT code, in neutral cells at the host's own lattice, with a Gaussian smearing of 0.1 eV and no vibrational terms. r²SCAN relaxed the atoms to about 0.025 eV/Å, and ran climbing-image elastic bands to 0.06, at the one k-point (¼, ¼, ¼) and without the program's default test that a top has only one unstable direction. Its energies are single points with a search for lower electronic states, on a shifted 2×2×2 mesh, with a smooth cutoff centred on 570 eV, and are extrapolated to no smearing. PBEsol and RPBE have the same structures, scaled to the host's volume in that functional, with no relaxation or search of their own, so a very low barrier can come out negative. They start from r²SCAN's state, or for a foreign guest from V to Ni afresh, with a moment on it.", "search": "The learned potential PET-MAD-S 1.6 tried 96 random vacancies, each with up to three of its nearest like atoms. 76 stayed open at both ends of a hop with a barrier, and each took its easiest such hop. r²SCAN ran 12 of them for the host's own atom, and these are among those that it confirmed. So they aren't a fair sample of all its sites, and probably favour that atom over a guest. A guest starts from that atom's band. The potential also relaxed three bowed paths for it, and r²SCAN ran the lowest that went another way, if that was about as low. Other neighbours' hops, and the vacancy's way back round the guest, weren't tried.", "definitions": "The substitution energy is that of exchanging a host atom for the guest, with both elements as reservoirs. It and the binding count from any lower state to which the host relaxed once its atom was put back (host_settled_by_eV). A vacancy's formation energy is against its own element too. The binding is positive where the guest makes the vacancy cheaper to form. The barrier is the path's top over its start. The activation over the host's own atom is the guest's barrier, less that atom's on the same hop and less the binding. An element's reference is its crystal, relaxed in each functional: face-centred cubic Ir; face-centred cubic Ni (μB an atom: 0.7 in r²SCAN, 0.6 in PBEsol, 0.7 in RPBE); body-centred cubic Ta. A rate is (kT/h) exp(−barrier/kT), with that prefactor assumed, for a guest that is already at the start. It ignores the hop back, and so is no rate of diffusion. Neighbours lie within 0.45 Å of the sum of the two covalent radii. Charges and volumes are Bader's, and are null where the program warned of unstable basins at or beside the guest, and for Be, whose charges proved erratic. Moments are Hirshfeld's, and in a host that is otherwise no magnet a small one on the cell alone may be an artefact. atoms_near lists those within 3.6 Å of the guest, by their x, y and z from it in Å. band is at the one k-point, and gives each image's distance of the guest from its start in Å, and its energy in eV. Of the other bands, an unfinished one was usually stopped as too high, so its top is no saddle, and one to no well ends under 0.05 eV below its top. band's_warnings are the program's own codes. estimated_change_at_a_relaxed_volume_eV comes from the pressures and the bulk modulus, and isn't included in any value.", "lab_check": "This missed its check. In 14 cases in glasses of metals alone, changes between guests in the main method's mean activation over the host's own atom were set against those in measured activation energies of diffusion (Hahn et al., 1987; Dörner and Mehrer, 1991; Sharma et al., 1994; Faupel et al., 2003). They were off by a mean of 0.28 eV, or 99% of their measured size, and 3 of the 6 over 0.3 eV had the right sign. No barrier, binding, substitution energy or vacancy's energy was checked by itself.", "known_errors": "Sites differ, and one guest's barriers in one host scatter by a median 60% of their mean. A missed path leaves a barrier too high. Twice as many bowed paths from another seed moved 48 barriers by a mean of 0.000 eV (0.0% of their mean size). Going from the one k-point to the mesh moved 1309 barriers of voids and vacancies by a mean of 0.05 eV (5% of their mean size), and a 3×3×3 mesh then moved 16 voids' barriers by a mean of 0.02 eV (1% of their mean size). VASP's r²SCAN, on the same structures, differed from 23 barriers by a mean of 0.005 eV (0.5% of their mean size). The test of a top's order left 13 voids' barriers unchanged, 12 of them in metallic glasses. Three more, in trial cells of nitrides, gave no comparison, as the repeat found a lower start. No larger cell was tried.", "the_host": {"cells": "3 periodic cells with no surface, chosen from four or five for a low energy and no strong Bragg peak, though so small a cell can be partly ordered or demixed. Learned potentials quenched them from the melt (NEP89, under 1 GPa, at about 2 and 8 K/ps). The learned PET-MAD-S 1.6 annealed each briefly and kept whichever of 450 or more local disturbances, swaps of unlike atoms among them, lowered it, and r²SCAN relaxed it to about zero stress. Such a glass can still settle further, and a deposited film can be more porous, less pure or crystalline.", "atoms_in_a_cell": {"Ni": 50, "Ta": 50}, "in_r²SCAN_without_spin": {"density_g_cm3": 13.91, "one_cell's_rough_bulk_modulus_GPa": 230, "states_at_the_Fermi_level_per_eV_and_atom": 0.83, "mean_Bader_charges_e": {"Ni": -0.81, "Ta": 0.81}}}, "over_the_hops": {"on_Ni_sites": {"substitution_energy_eV": {"count": 2, "mean": {"r²SCAN": -0.63, "PBEsol": -0.43, "RPBE": -0.54}, "r²SCAN's_range": [-0.73, -0.53], "r²SCAN's_standard_error": 0.1, "methods'_agreement_beyond_0.05_eV": {"on_each_member's_sign": {"agree": 2, "disagree": 0}, "on_each_pair's_order": {"agree": 1, "disagree": 0}}}, "binding_to_the_vacancy_eV": {"count": 2, "mean": {"r²SCAN": 0.31, "PBEsol": 0.28, "RPBE": 0.3}, "r²SCAN's_range": [0.3, 0.31], "r²SCAN's_standard_error": 0.0, "methods'_agreement_beyond_0.05_eV": {"on_each_member's_sign": {"agree": 2, "disagree": 0}, "on_each_pair's_order": {"agree": 0, "disagree": 0, "too_close_to_tell": 1}}}, "barrier_eV": {"count": 2, "mean": {"r²SCAN": 1.8, "PBEsol": 1.76, "RPBE": 1.65}, "r²SCAN's_range": [1.07, 2.54], "r²SCAN's_standard_error": 0.74, "methods'_agreement_beyond_0.05_eV": {"on_each_member's_sign": {"agree": 2, "disagree": 0}, "on_each_pair's_order": {"agree": 1, "disagree": 0}}}, "activation_over_the_host's_own_atom_eV": {"count": 2, "mean": {"r²SCAN": -0.03, "PBEsol": -0.02, "RPBE": 0.01}, "r²SCAN's_range": [-0.17, 0.11], "r²SCAN's_standard_error": 0.14, "methods'_agreement_beyond_0.05_eV": {"on_each_member's_sign": {"agree": 2, "disagree": 0}, "on_each_pair's_order": {"agree": 1, "disagree": 0}}}}, "on_Ta_sites": {"substitution_energy_eV": {"count": 2, "mean": {"r²SCAN": -1.16, "PBEsol": -1.05, "RPBE": -1.05}, "r²SCAN's_range": [-1.39, -0.93], "r²SCAN's_standard_error": 0.23, "methods'_agreement_beyond_0.05_eV": {"on_each_member's_sign": {"agree": 2, "disagree": 0}, "on_each_pair's_order": {"agree": 1, "disagree": 0}}}, "binding_to_the_vacancy_eV": {"count": 2, "mean": {"r²SCAN": -0.46, "PBEsol": -0.46, "RPBE": -0.38}, "r²SCAN's_range": [-0.48, -0.44], "r²SCAN's_standard_error": 0.02, "methods'_agreement_beyond_0.05_eV": {"on_each_member's_sign": {"agree": 2, "disagree": 0}, "on_each_pair's_order": {"agree": 0, "disagree": 0, "too_close_to_tell": 1}}}, "barrier_eV": {"count": 2, "mean": {"r²SCAN": 0.93, "PBEsol": 0.86, "RPBE": 0.88}, "r²SCAN's_range": [0.69, 1.16], "r²SCAN's_standard_error": 0.23, "methods'_agreement_beyond_0.05_eV": {"on_each_member's_sign": {"agree": 2, "disagree": 0}, "on_each_pair's_order": {"agree": 1, "disagree": 0}}}, "activation_over_the_host's_own_atom_eV": {"count": 2, "mean": {"r²SCAN": 1.19, "PBEsol": 1.18, "RPBE": 1.05}, "r²SCAN's_range": [0.89, 1.48], "r²SCAN's_standard_error": 0.3, "methods'_agreement_beyond_0.05_eV": {"on_each_member's_sign": {"agree": 2, "disagree": 0}, "on_each_pair's_order": {"agree": 1, "disagree": 0}}}}}, "hops": [{"hop": 1, "cell": 1, "between_sites_of": "Ni", "barrier_eV": {"r²SCAN": 1.07, "PBEsol": 0.97, "RPBE": 1.01}, "end_over_start_eV": {"r²SCAN": 0.47, "PBEsol": 0.45, "RPBE": 0.44}, "substitution_energy_eV": {"r²SCAN": -0.73, "PBEsol": -0.52, "RPBE": -0.66}, "binding_to_the_vacancy_eV": {"r²SCAN": 0.31, "PBEsol": 0.28, "RPBE": 0.26}, "activation_over_the_host's_own_atom_eV": {"r²SCAN": -0.17, "PBEsol": -0.17, "RPBE": -0.09}, "barrier_of_the_host's_own_atom_eV": {"r²SCAN": 0.93, "PBEsol": 0.86, "RPBE": 0.83}, "vacancy's_formation_energy_with_no_guest_eV": {"r²SCAN": 1.58, "PBEsol": 1.68, "RPBE": 1.55}, "log10_of_the_hop's_rate_per_s": {"100 °C": {"r²SCAN": -1.5, "PBEsol": -0.2, "RPBE": -0.7, "spread": 1.3}, "400 °C": {"r²SCAN": 5.2, "PBEsol": 5.9, "RPBE": 5.6, "spread": 0.7}}, "in_r²SCAN": {"with_no_vacancy": {"distance_from_the_site_Å": 0.1, "neighbours": {"Ni": {"count": 2, "shortest_Å": 2.49, "mean_Å": 2.51}, "Ta": {"count": 9, "shortest_Å": 2.59, "mean_Å": 2.82}}, "charge_e": -1.82, "volume_Å³": 20.2, "moment_μB": 0.0}, "at_the_start": {"neighbours": {"Ni": {"count": 1, "shortest_Å": 2.59, "mean_Å": 2.59}, "Ta": {"count": 9, "shortest_Å": 2.54, "mean_Å": 2.83}}, "charge_e": -1.85, "volume_Å³": 22.3, "moment_μB": 0.0, "atoms_near": "Ta -0.05 0.82 -2.41; Ta -0.14 -2.49 0.50; Ni -0.54 1.42 2.10; Ta -2.28 -0.40 1.30; Ta 1.82 0.21 1.99; Ta 2.44 0.82 -0.95; Ta -2.03 1.97 -0.19; Ta 0.94 2.68 0.17; Ta 1.35 -1.78 -2.07; Ni 2.97 -1.58 0.19; Ta -0.27 -1.38 3.25"}, "at_the_top": {"neighbours": {"Ta": {"count": 10, "shortest_Å": 2.48, "mean_Å": 2.94}}, "charge_e": -1.74, "volume_Å³": 23.0, "moment_μB": 0.0, "atoms_near": "Ta 0.67 1.35 -1.97; Ta 0.63 -1.97 1.43; Ta -1.64 0.09 2.10; Ta -1.33 2.41 0.47; Ta 2.09 -1.30 -1.46; Ta -2.57 0.11 -1.40; Ta -2.10 -2.31 0.04; Ni 0.47 -3.00 -0.85; Ta 2.97 1.17 -0.24; Ni 0.16 1.83 2.76; Ta -0.91 -1.82 -2.62; Ta 1.57 3.08 0.85"}, "moving_most_across_the_top": "the guest", "at_the_end": {"neighbours": {"Ni": {"count": 1, "shortest_Å": 2.7, "mean_Å": 2.7}, "Ta": {"count": 8, "shortest_Å": 2.52, "mean_Å": 2.73}}, "charge_e": -1.88, "volume_Å³": 22.4, "moment_μB": 0.0}, "jump_Å": 1.88, "neighbours_left_behind": 5, "other_atoms_that_moved_over_1_Å": [], "band": [[0.0, 0.0], [0.1, 0.07], [0.4, 0.31], [0.8, 0.82], [1.1, 1.07], [1.6, 0.65], [1.9, 0.52]], "moved_with_spin": false, "rise_in_the_cell's_pressure_from_start_to_top_GPa": -0.3, "estimated_change_at_a_relaxed_volume_eV": {"barrier": 0.0}}}, {"hop": 2, "cell": 1, "between_sites_of": "Ni", "barrier_eV": {"r²SCAN": 2.54, "PBEsol": 2.55, "RPBE": 2.3}, "end_over_start_eV": {"r²SCAN": 1.46, "PBEsol": 1.62, "RPBE": 1.33}, "substitution_energy_eV": {"r²SCAN": -0.53, "PBEsol": -0.35, "RPBE": -0.42}, "binding_to_the_vacancy_eV": {"r²SCAN": 0.3, "PBEsol": 0.28, "RPBE": 0.33}, "activation_over_the_host's_own_atom_eV": {"r²SCAN": 0.11, "PBEsol": 0.14, "RPBE": 0.1}, "barrier_of_the_host's_own_atom_eV": {"r²SCAN": 2.12, "PBEsol": 2.13, "RPBE": 1.87}, "vacancy's_formation_energy_with_no_guest_eV": {"r²SCAN": 0.81, "PBEsol": 0.81, "RPBE": 0.8}, "log10_of_the_hop's_rate_per_s": {"100 °C": {"r²SCAN": -21.4, "PBEsol": -21.5, "RPBE": -18.2, "spread": 3.3}, "400 °C": {"r²SCAN": -5.9, "PBEsol": -5.9, "RPBE": -4.1, "spread": 1.8}}, "in_r²SCAN": {"with_no_vacancy": {"distance_from_the_site_Å": 0.2, "neighbours": {"Ni": {"count": 6, "shortest_Å": 2.46, "mean_Å": 2.61}, "Ta": {"count": 7, "shortest_Å": 2.61, "mean_Å": 2.9}}, "charge_e": -1.37, "volume_Å³": 18.8, "moment_μB": 0.0}, "at_the_start": {"neighbours": {"Ni": {"count": 5, "shortest_Å": 2.48, "mean_Å": 2.61}, "Ta": {"count": 7, "shortest_Å": 2.55, "mean_Å": 2.86}}, "charge_e": -1.52, "volume_Å³": 20.0, "moment_μB": 0.0, "atoms_near": "Ni -2.42 -0.39 0.39; Ni 0.92 -1.77 -1.58; Ta -1.01 1.28 1.96; Ta 1.37 -1.91 1.05; Ni -1.81 1.62 -0.97; Ni 2.49 0.13 -0.87; Ta 0.72 0.81 -2.45; Ta 1.87 1.20 1.61; Ni -1.66 -0.35 -2.21; Ta 0.54 2.97 -0.25; Ta -1.36 -2.68 -1.05; Ta -1.37 -2.22 1.92"}, "at_the_top": {"neighbours": {"Ni": {"count": 3, "shortest_Å": 2.6, "mean_Å": 2.77}, "Ta": {"count": 6, "shortest_Å": 2.42, "mean_Å": 2.73}}, "charge_e": -1.45, "volume_Å³": 21.1, "moment_μB": 0.0, "atoms_near": "Ta -1.50 1.88 0.22; Ta 1.43 -1.96 -0.21; Ni -2.31 -0.32 -1.16; Ta 1.96 1.69 0.44; Ni 1.91 0.61 -1.78; Ta -1.49 -2.18 0.57; Ta -0.62 -0.40 2.86; Ni 0.59 -1.21 -2.71; Ta 2.23 -0.47 2.32; Ni 3.38 -0.50 0.08; Ni 0.54 -2.63 2.12; Ni -2.00 1.77 -2.31; Ta -3.17 -0.37 1.63"}, "moving_most_across_the_top": "the guest", "at_the_end": {"neighbours": {"Ni": {"count": 2, "shortest_Å": 2.78, "mean_Å": 2.82}, "Ta": {"count": 8, "shortest_Å": 2.48, "mean_Å": 2.69}}, "charge_e": -1.93, "volume_Å³": 21.2, "moment_μB": 0.0}, "jump_Å": 2.41, "neighbours_left_behind": 7, "other_atoms_that_moved_over_1_Å": [], "band": [[0.0, 0.0], [0.1, 0.12], [0.5, 0.89], [0.9, 1.94], [1.4, 2.46], [2.0, 2.12], [2.3, 1.77], [2.4, 1.57], [2.4, 1.44]], "moved_with_spin": false, "rise_in_the_cell's_pressure_from_start_to_top_GPa": 0.82, "estimated_change_at_a_relaxed_volume_eV": {"barrier": 0.01}}}, {"hop": 3, "cell": 2, "between_sites_of": "Ta", "barrier_eV": {"r²SCAN": 0.69, "PBEsol": 0.62, "RPBE": 0.64}, "end_over_start_eV": {"r²SCAN": -0.03, "PBEsol": -0.03, "RPBE": 0.01}, "substitution_energy_eV": {"r²SCAN": -1.39, "PBEsol": -1.25, "RPBE": -1.25}, "binding_to_the_vacancy_eV": {"r²SCAN": -0.44, "PBEsol": -0.42, "RPBE": -0.38}, "activation_over_the_host's_own_atom_eV": {"r²SCAN": 0.89, "PBEsol": 0.87, "RPBE": 0.76}, "barrier_of_the_host's_own_atom_eV": {"r²SCAN": 0.25, "PBEsol": 0.17, "RPBE": 0.26}, "vacancy's_formation_energy_with_no_guest_eV": {"r²SCAN": 1.51, "PBEsol": 1.63, "RPBE": 1.46}, "log10_of_the_hop's_rate_per_s": {"100 °C": {"r²SCAN": 3.5, "PBEsol": 4.5, "RPBE": 4.3, "spread": 1.0}, "400 °C": {"r²SCAN": 8.0, "PBEsol": 8.5, "RPBE": 8.4, "spread": 0.5}}, "in_r²SCAN": {"with_no_vacancy": {"distance_from_the_site_Å": 0.3, "neighbours": {"Ni": {"count": 4, "shortest_Å": 2.53, "mean_Å": 2.73}, "Ta": {"count": 9, "shortest_Å": 2.55, "mean_Å": 2.95}}, "charge_e": -1.53, "volume_Å³": 20.4, "moment_μB": 0.0}, "at_the_start": {"neighbours": {"Ni": {"count": 4, "shortest_Å": 2.54, "mean_Å": 2.74}, "Ta": {"count": 7, "shortest_Å": 2.68, "mean_Å": 2.89}}, "charge_e": -1.39, "volume_Å³": 21.9, "moment_μB": 0.0, "atoms_near": "Ni -1.37 -2.13 -0.23; Ta -0.34 2.63 -0.39; Ta -1.54 -0.71 2.08; Ni -2.00 1.10 -1.44; Ta 2.62 -0.57 -0.45; Ni 1.96 1.82 -0.54; Ta 1.15 0.35 2.48; Ta 1.03 -2.33 1.29; Ni -2.43 1.46 0.90; Ta 0.76 -2.08 -2.03; Ni 1.48 2.75 1.69; Ta -1.95 -1.33 -2.65; Ta -3.50 -0.67 -0.40"}, "at_the_top": {"neighbours": {"Ni": {"count": 4, "shortest_Å": 2.61, "mean_Å": 2.74}, "Ta": {"count": 5, "shortest_Å": 2.55, "mean_Å": 2.83}}, "charge_e": -1.13, "volume_Å³": 21.9, "moment_μB": 0.0, "atoms_near": "Ta 0.66 -2.26 -0.99; Ni -2.34 1.16 -0.06; Ta 2.47 -0.63 0.72; Ni 1.85 1.78 0.72; Ta -0.49 2.47 1.00; Ni -1.54 -2.03 0.99; Ta -2.13 -1.35 -1.41; Ni 1.70 -0.18 -2.41; Ni -1.90 0.74 -2.56; Ta 0.74 -2.24 2.36; Ni -1.23 2.78 -1.44; Ni -0.28 -0.93 -3.35; Ni 3.19 1.03 -1.26"}, "moving_most_across_the_top": "the guest", "at_the_end": {"neighbours": {"Ni": {"count": 7, "shortest_Å": 2.56, "mean_Å": 2.74}, "Ta": {"count": 6, "shortest_Å": 2.73, "mean_Å": 2.86}}, "charge_e": -1.15, "volume_Å³": 20.6, "moment_μB": 0.0}, "jump_Å": 2.18, "neighbours_left_behind": 5, "other_atoms_that_moved_over_1_Å": [], "band": [[0.0, 0.0], [0.3, 0.12], [0.8, 0.35], [1.2, 0.59], [1.7, 0.34], [2.0, 0.0], [2.2, -0.13]], "moved_with_spin": false, "rise_in_the_cell's_pressure_from_start_to_top_GPa": -0.28, "estimated_change_at_a_relaxed_volume_eV": {"barrier": -0.03}}}, {"hop": 4, "cell": 3, "between_sites_of": "Ta", "barrier_eV": {"r²SCAN": 1.16, "PBEsol": 1.11, "RPBE": 1.13}, "end_over_start_eV": {"r²SCAN": -0.32, "PBEsol": -0.37, "RPBE": -0.2}, "substitution_energy_eV": {"r²SCAN": -0.93, "PBEsol": -0.85, "RPBE": -0.86}, "binding_to_the_vacancy_eV": {"r²SCAN": -0.48, "PBEsol": -0.49, "RPBE": -0.38}, "activation_over_the_host's_own_atom_eV": {"r²SCAN": 1.48, "PBEsol": 1.49, "RPBE": 1.34}, "barrier_of_the_host's_own_atom_eV": {"r²SCAN": 0.15, "PBEsol": 0.1, "RPBE": 0.17}, "vacancy's_formation_energy_with_no_guest_eV": {"r²SCAN": 2.99, "PBEsol": 3.07, "RPBE": 2.75}, "log10_of_the_hop's_rate_per_s": {"100 °C": {"r²SCAN": -2.8, "PBEsol": -2.1, "RPBE": -2.4, "spread": 0.7}, "400 °C": {"r²SCAN": 4.5, "PBEsol": 4.9, "RPBE": 4.7, "spread": 0.4}}, "in_r²SCAN": {"with_no_vacancy": {"distance_from_the_site_Å": 0.2, "neighbours": {"Ni": {"count": 5, "shortest_Å": 2.48, "mean_Å": 2.62}, "Ta": {"count": 8, "shortest_Å": 2.65, "mean_Å": 2.94}}, "charge_e": -1.39, "volume_Å³": 19.7, "moment_μB": 0.0}, "at_the_start": {"neighbours": {"Ni": {"count": 5, "shortest_Å": 2.48, "mean_Å": 2.6}, "Ta": {"count": 7, "shortest_Å": 2.57, "mean_Å": 2.96}}, "charge_e": -1.19, "volume_Å³": 20.8, "moment_μB": 0.0, "atoms_near": "Ni 1.40 1.44 1.46; Ni -1.39 -0.76 -1.99; Ta -2.51 -0.41 0.40; Ni 0.12 -2.44 -0.84; Ni 0.74 2.49 -0.69; Ta 1.80 -1.74 0.99; Ni 0.33 0.89 -2.55; Ta -1.08 1.91 1.65; Ta -1.70 1.92 -1.37; Ta -0.83 -2.62 1.59; Ta 0.61 -0.16 3.13; Ta 0.75 -1.44 -3.04; Ni -2.10 -0.67 2.72"}, "at_the_top": {"neighbours": {"Ni": {"count": 6, "shortest_Å": 2.46, "mean_Å": 2.71}, "Ta": {"count": 4, "shortest_Å": 2.53, "mean_Å": 3.02}}, "charge_e": -0.76, "volume_Å³": 22.0, "moment_μB": 0.0, "atoms_near": "Ni 0.09 1.77 1.71; Ta 0.88 -1.87 1.46; Ni -0.95 -2.36 -0.43; Ni -0.86 1.11 -2.26; Ni -0.48 2.73 -0.42; Ni 1.44 -2.22 -1.09; Ni -2.40 -0.56 -1.47; Ta -0.32 -1.21 -2.64; Ni 2.06 2.40 0.42; Ta 2.41 0.51 2.14; Ta -0.47 0.03 3.34; Ni 3.13 -1.21 0.50"}, "moving_most_across_the_top": "the guest", "at_the_end": {"neighbours": {"Ni": {"count": 8, "shortest_Å": 2.63, "mean_Å": 2.76}, "Ta": {"count": 6, "shortest_Å": 2.7, "mean_Å": 2.98}}, "charge_e": -1.02, "volume_Å³": 20.5, "moment_μB": 0.0}, "jump_Å": 2.7, "neighbours_left_behind": 7, "other_atoms_that_moved_over_1_Å": [], "band": [[0.0, 0.0], [0.1, 0.08], [0.6, 0.74], [1.2, 1.23], [1.9, 0.55], [2.5, -0.14], [2.7, -0.28]], "moved_with_spin": false, "rise_in_the_cell's_pressure_from_start_to_top_GPa": -0.2, "estimated_change_at_a_relaxed_volume_eV": {"barrier": -0.01}}}], "run_times": ["r²SCAN relaxations and elastic bands in our DFT code, for a hop into a vacancy, 3 runs (99 atoms): 31 to 48 s each on one H100.", "searches for lower electronic states, and single points in r²SCAN, PBEsol and RPBE, in our DFT code, 11 runs (99 to 100 atoms): 2,131 to 11,028 s each on 16 vCPUs (AMD EPYC, Intel Xeon).", "a search for paths on the learned potential PET-MAD-S 1.6, 4 runs (99 atoms): 488 to 580 s each on 4 vCPUs (AMD EPYC, Intel Xeon).", "r²SCAN relaxations and elastic bands in our DFT code, for a hop into a vacancy, 4 runs (99 atoms): 655 to 989 s each on 16 vCPUs (AMD EPYC).", "searches for lower electronic states, and single points in r²SCAN, PBEsol and RPBE, in our DFT code, 4 runs (99 atoms): 157 to 196 s each on one H200.", "r²SCAN relaxations in our DFT code, of a guest on the host's site, 4 runs (100 atoms): 248 to 445 s each on 8 vCPUs (AMD EPYC).", "r²SCAN relaxations and elastic bands in our DFT code, for a hop into a vacancy (99 atoms): 27 s on one H200.", "r²SCAN relaxation of an element's crystal in our DFT code, 3 runs (1 atoms): 9 to 21 s each on 8 vCPUs (AMD EPYC).", "PBEsol relaxation of an element's crystal in our DFT code, 3 runs (1 atoms): 7 to 16 s each on 8 vCPUs (AMD EPYC, Intel Xeon).", "RPBE relaxation of an element's crystal in our DFT code, 3 runs (1 atoms): 7 to 20 s each on 8 vCPUs (AMD EPYC)."]}